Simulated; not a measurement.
{"property": "local vibrational modes of a defect", "host": "germanium", "formula": "Ge", "defect": "S on a site of Ge paired with an interstitial O", "symbol": "S_Ge–O_i", "charge": "0", "space_group_of_the_host": "Fd-3m", "series": ["Local modes of an interstitial O paired with another defect, in germanium", "Local modes of S_Ge–O_i in germanium, by charge", "Local modes of S_Ge–O_i(0) across hosts"], "method": "Every value is calculated by DFT, and not measured, in the plane-wave PAW program VASP 6.6.1, and is in the meta-GGA r²SCAN unless it's under another method's name. The cell has 64 sites, on the measured lattice (at 298 K, doi:10.1107/S0021889875010965), with a shifted 2×2×2 k-mesh, a cutoff of 500 eV and the PAW files Ge_d, O_GW_new and S_GW. Each run began with a rough one in PBEsol. The form and spin that it starts from were the lowest at this charge in HSE06, in a search of many sites, shapes and spins in our DFT code, on an earlier build, in which this charge is stable for some Fermi levels. That leaves out states whose carrier spreads into the host's bands. Such a search misses a lower form in about 4% of cases. r²SCAN relaxed that start, and moved each light atom (O#1 and S#2) by ±0.02 Å along three axes. The other force constants began as the perfect supercell's in r²SCAN, with guessed springs for new bonds. Those that a local mode needs were then calculated, by further moves along it, until at least 95% of it lay along calculated moves. That analysis is by our own code. To compare methods, r²SCAN, the screened hybrid HSE06 and the GGAs PBEsol and RPBE were each set to relax the defect in a cell of 64 sites with one k-point, and to move it there along the highest of those modes, up to three (only the highest of a degenerate set), allowing for a small change in their shape. All keep that one lattice. Each method's own would change its values. There is no dispersion term, spin–orbit coupling, temperature or zero-point expansion of the lattice.", "lab_check": "For modes of heavier atoms, r²SCAN passed a check against 45 measured lines in semiconductors, with none in an oxide. It found no mode for one. Its harmonic values of the rest were 2.0% off on average and 9% at worst, and its changes between defects in one host were 8% off, with the right sign in 269 of the 270 that were over 3%. HSE06 was about 2% off, and PBEsol and RPBE 3 to 4% too low. Over both H and heavier atoms, 45 isotope shifts were 4.6% off. Most of the measured lines were read in abstracts, reviews and tables, and no mode in a gap of the host's bands was among them.", "known_error": "No larger cell was tried in this host. In silicon, a cell of this size with this k-mesh mostly gave wavenumbers up to 3% lower than one of 216 sites, and another structure for H beside Pt or Ag. Harder PAW files at 950 eV changed 115 defects' modes by 0.5% on average and 7% at most. Moving every atom changed three defects' by at most 0.2%. A mode near a band's edge can count as local in one cell and not in another, and one can be missed if it's weakly localised, above all in a gap, or if it lies mostly on a displaced neighbour. Under 1,000 cm⁻¹ HSE06's values, which come from its forces, are now and then rough. ", "definitions": "A local mode here lies outside the perfect crystal's phonon bands (over 1% above their top, or in a gap and 2.5% clear of them), and has at least 30% of its kinetic energy on the light atoms and their neighbours. The defect's other atoms may have modes of their own, which are given apart, and only where they were calculated and lie over 2% above the bands. The point group is that of the atoms within about 3 Å of the defect, to 0.05 Å. Modes that it makes degenerate are given as one, at their mean, since the cell's shape and its k-points can split them, and can lower the point group too. Wavenumbers are harmonic unless they're called anharmonic, and are for each element's commonest isotope. Whether a mode shows in infrared absorption or Raman scattering isn't calculated. A light atom's force constants and own wavenumbers are with every other atom held, along its three principal axes, and aren't lines of a spectrum. Its quartiles are those of the wavenumbers among which its kinetic energy along that axis is shared once all atoms move. Inside the host's bands these are rough, since they rest mostly on the perfect crystal's force constants, and are no sharp lines. A small v is a vacancy.", "structure_in_r²SCAN": {"shape": "One O lies between the sites, with 2 Ge at 1.75 to 1.80 Å. One S lies between the sites, with 3 Ge at 2.32 to 2.42 Å and 1 O at 2.90 Å. A 4-fold site of Ge is empty, 2.51 Å from the O and 1.05 Å from the S. Those two atoms are 2.90 Å apart. Of the host's other atoms, these have drawn apart: Ge–Ge from 2.45 to 3.24 Å.", "point_group": "C1", "atoms_Å": {"O#1": "0.000 0.000 0.000", "S#2": "2.482 1.410 0.491", "Ge#3": "0.588 0.557 1.555", "Ge#4": "-1.286 -1.187 -0.426", "Ge#5": "3.337 3.332 1.460", "Ge#6": "3.203 0.302 -1.536", "Ge#7": "-1.101 1.909 2.718", "Ge#8": "1.805 -1.106 2.805"}, "largest_force_left_eV/Å": 0.008}, "electrons_in_r²SCAN": {"net_spin_μB": 0, "least_gap_within_one_spin_at_the_k_point_eV": 0.51, "energies_of_other_net_spins_above_it_unrelaxed_with_64_sites_and_one_k_point_eV": {"2 μB": 0.68}}, "top_of_the_host's_phonon_bands_in_r²SCAN": "297 cm⁻¹, from the force constants of a perfect cell of 216 sites.", "local_modes": [{"r²SCAN_wavenumber_cm⁻¹": 828, "degeneracy": 1, "lies": "179% above the host's phonon bands", "motion": "O#1 moves to and fro between Ge#3 and Ge#4, lengthening one distance as it shortens the other: an asymmetric stretch.", "shares_of_its_kinetic_energy": {"O#1": 0.91, "Ge#3": 0.06, "Ge#4": 0.03}, "moves_for_a_longest_of_1": {"O#1": "-0.55 -0.51 -0.67", "Ge#3": "0.04 0.04 0.11", "Ge#4": "0.06 0.06 0.02"}, "changes_of_bonds_with_those_moves": {"O#1–Ge#3": 1.06, "O#1–Ge#4": -0.97}, "direction_of_O#1's_move": "7° from a ⟨111⟩ direction", "isotopes_in_r²SCAN": [{"change": "¹⁸O in place of ¹⁶O at O#1", "wavenumber_cm⁻¹": 785, "shift_cm⁻¹": -42.8}], "by_method_with_64_sites_and_one_k_point_cm⁻¹": {"r²SCAN": 841, "HSE06": 860, "PBEsol": 787, "RPBE": 770}, "methods'_range_as_%_of_their_mean": 11.0}, {"r²SCAN_wavenumber_cm⁻¹": 464, "degeneracy": 1, "lies": "56% above the host's phonon bands", "shares_of_its_kinetic_energy": {"O#1": 0.6, "Ge#3": 0.2, "Ge#4": 0.18}, "moves_for_a_longest_of_1": {"O#1": "0.52 0.46 -0.72", "S#2": "-0.05 -0.09 -0.05", "Ge#3": "0.08 0.07 0.24", "Ge#4": "-0.19 -0.17 -0.04"}, "changes_of_bonds_with_those_moves": {"O#1–Ge#3": 0.58, "O#1–Ge#4": 0.76, "S#2–Ge#5": 0.14}, "direction_of_O#1's_move": "11° from a ⟨111⟩ direction", "isotopes_in_r²SCAN": [{"change": "¹⁸O in place of ¹⁶O at O#1", "wavenumber_cm⁻¹": 448, "shift_cm⁻¹": -15.5}], "by_method_with_64_sites_and_one_k_point_cm⁻¹": {"r²SCAN": 453, "HSE06": 453, "PBEsol": 437, "RPBE": 439}, "methods'_range_as_%_of_their_mean": 3.5}, {"r²SCAN_wavenumber_cm⁻¹": 357, "degeneracy": 1, "lies": "20% above the host's phonon bands", "motion": "It mainly stretches Ge#5–S#2.", "shares_of_its_kinetic_energy": {"S#2": 0.8, "Ge#5": 0.12, "Ge#3": 0.04}, "moves_for_a_longest_of_1": {"O#1": "-0.04 -0.10 0.03", "S#2": "-0.63 -0.76 -0.18", "Ge#3": "0.10 0.05 -0.09", "Ge#4": "0.07 0.06 0.01", "Ge#5": "0.08 0.23 0.06", "Ge#6": "0.03 0.06 0.01"}, "changes_of_bonds_with_those_moves": {"O#1–Ge#4": -0.18, "S#2–Ge#5": 1.18, "S#2–Ge#3": -0.85, "S#2–Ge#6": -0.33}, "direction_of_S#2's_move": "11° from a ⟨110⟩ direction", "isotopes_in_r²SCAN": [{"change": "³⁴S in place of ³²S at S#2", "wavenumber_cm⁻¹": 348, "shift_cm⁻¹": -8.4}], "by_method_with_64_sites_and_one_k_point_cm⁻¹": {"r²SCAN": 353, "HSE06": 357, "PBEsol": 333, "RPBE": 339}, "methods'_range_as_%_of_their_mean": 6.8}, {"r²SCAN_wavenumber_cm⁻¹": 311, "degeneracy": 1, "lies": "5% above the host's phonon bands", "shares_of_its_kinetic_energy": {"S#2": 0.4, "Ge#3": 0.24, "Ge#7": 0.08, "Ge#8": 0.07, "Ge#5": 0.07}, "moves_for_a_longest_of_1": {"O#1": "-0.09 0.08 -0.05", "S#2": "-0.48 0.23 0.85", "Ge#3": "0.46 -0.22 -0.10", "Ge#4": "-0.06 -0.02 0.02", "Ge#5": "0.11 -0.13 -0.21", "Ge#6": "0.04 0.00 -0.12", "Ge#7": "-0.21 0.20 0.02", "Ge#8": "-0.05 0.24 -0.13"}, "changes_of_bonds_with_those_moves": {"S#2–Ge#5": -0.52, "S#2–Ge#3": -1.03, "S#2–Ge#6": 1.07}, "direction_of_S#2's_move": "20° from a ⟨110⟩ direction", "isotopes_in_r²SCAN": [{"change": "³⁴S in place of ³²S at S#2", "wavenumber_cm⁻¹": 308, "shift_cm⁻¹": -3.2}]}], "light_atoms_in_r²SCAN": [{"atom": "O#1", "neighbours_Å": {"Ge#3": 1.753, "Ge#4": 1.801}, "angle_between_them_°": 131, "principal_axes": [{"axis": "-0.55 -0.51 -0.66", "force_constant_eV/Å²": 36.6, "own_wavenumber_cm⁻¹": 789, "quartiles_cm⁻¹": [830, 830, 830]}, {"axis": "-0.49 -0.44 0.75", "force_constant_eV/Å²": 8.27, "own_wavenumber_cm⁻¹": 375, "quartiles_cm⁻¹": [180, 460, 460]}, {"axis": "-0.67 0.74 -0.01", "force_constant_eV/Å²": 0.93, "own_wavenumber_cm⁻¹": 126, "quartiles_cm⁻¹": [40, 130, 140]}]}, {"atom": "S#2", "neighbours_Å": {"Ge#5": 2.316, "Ge#3": 2.334, "Ge#6": 2.421}, "principal_axes": [{"axis": "0.62 0.76 0.20", "force_constant_eV/Å²": 13.0, "own_wavenumber_cm⁻¹": 333, "quartiles_cm⁻¹": [360, 360, 360]}, {"axis": "-0.51 0.20 0.84", "force_constant_eV/Å²": 8.53, "own_wavenumber_cm⁻¹": 269, "quartiles_cm⁻¹": [240, 290, 310]}, {"axis": "-0.60 0.62 -0.51", "force_constant_eV/Å²": 1.38, "own_wavenumber_cm⁻¹": 108, "quartiles_cm⁻¹": [70, 100, 130]}]}], "bonds_by_method_with_64_sites_and_one_k_point_Å": {"mean from O#1 to Ge#3 and Ge#4": {"r²SCAN": 1.773, "HSE06": 1.761, "PBEsol": 1.785, "RPBE": 1.798}, "mean from S#2 to Ge#5 and Ge#3": {"r²SCAN": 2.329, "HSE06": 2.329, "PBEsol": 2.34, "RPBE": 2.348}}, "host_crystal": {"primitive_cell_Å": ["0.0000 2.8289 -2.8289", "-2.8285 -2.8288 0.0000", "0.0000 2.8289 2.8289"], "supercell_matrices": {"64 sites": [[2, 4, 2], [2, 0, 2], [2, 0, -2]]}}, "run_times": ["r²SCAN relaxation, force constants and local modes, in VASP, in the small cell, on a 2×2×2 k-mesh (65 atoms): 8,278 s on 32 vCPUs (AMD EPYC).", "r²SCAN relaxation and displacements, in VASP, in the small cell (65 atoms): 4,483 s on 16 vCPUs (AMD EPYC).", "HSE06 relaxation and displacements, in VASP, in the small cell (65 atoms): 5,507 s on 32 vCPUs (AMD EPYC).", "PBEsol relaxation and displacements, in VASP, in the small cell (65 atoms): 1,426 s on 16 vCPUs (AMD EPYC).", "RPBE relaxation and displacements, in VASP, in the small cell (65 atoms): 1,116 s on 16 vCPUs (AMD EPYC).", "r²SCAN single point at another spin, in VASP, in the small cell (65 atoms): 183 s on 32 vCPUs (Intel Xeon)."]}